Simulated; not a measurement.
{"formula": "Sr3In2P4", "space_group": "Pnnm", "property": "point defect", "of": {"defect": "Li on Sr's site", "site": ["Sr", "4g", 0.2883, 0.1985, 0]}, "method": {"name": "HSE06 supercell at one k-point, with the atoms held where r²SCAN+rVV10 left them after a search in PBEsol, and corrected for its size", "program": "VASP 6.6.1, with our DFT code for the band gap and the permittivities, and pydefect 0.10.1 for the correction"}, "notes": ["Only the nearest neighbours are listed, so longer bonds may be left out.", "A shallow level's depth isn't the hybrid's own, since the model takes its mass and permittivity from the study in r²SCAN."], "caution": "Some of these results are doubtful; see the notes after them.", "structure": {"cell": {"a": 6.849, "b": 16.289, "c": 4.297}, "sites": [["Sr", "2a", 0, 0, 0], ["Sr", "4g", 0.2883, 0.1985, 0], ["In", "4g", 0.1341, 0.4146, 0], ["P", "4g", 0.2388, 0.5676, 0], ["P", "4g", 0.2453, 0.8339, 0]], "relaxed_in": "r²SCAN+rVV10", "starting_structure": "a calculated one from the Materials Project"}, "values": {"host_band_gap_eV": 1.33, "stable_charges": [0, -1], "transition_levels": [{"charges": "0/-1", "above_valence_band_eV": 0.02, "below_conduction_band_eV": 1.31, "kind": "shallow acceptor"}]}, "ground_state": {"method": "r²SCAN+rVV10", "program": "our DFT code", "energy_above_hull_meV_per_atom": 0, "magnetic_order": "none"}, "notes_on_the_results": {"notes": ["Charges from +1 to −1 were calculated, in a supercell of 72 atoms whose images lie 11.0 Å apart. There, at one mean-value k-point, away from Γ, VASP relaxed ten defect structures with PBEsol, and then, with r²SCAN+rVV10, the best at each charge that the defect held. A relaxation stops, often at its first step in the second functional, once it is predicted to gain under 4 meV more in the first or 8 meV in the second, and that gain is counted. One that runs out of steps may have up to 50 meV left. The size correction (after Kumagai and Oba) uses a static permittivity of 14.8 to 17.5 by axis. Of two sites it is on the one that is lowest at a charge of −1, by 0.04 eV in PBEsol. Its other charges were started only there, and on another site its levels may differ.", "VASP then ran HSE06 on three of the defect's structures and on the perfect cell, with the atoms held. Those are the states that were stable in r²SCAN or might become so, and the hybrid hasn't tested any other charge. The valence-band top is the perfect cell's highest level, moved by r²SCAN's step from its k-point to the true top, and the gap of 1.3 eV is HSE06's by our DFT code.", "As the Fermi level rises through the gap, the defect's charge goes from 0 to −1. (0/−1) is shallow: no deeper state of its hole was found, and a hydrogen-like model with a calculated band mass of 0.38 free-electron masses binds it by roughly 0.021 eV. No positive state was found to be stable in the gap (though the crossing (+1/−1) lies only 0.17 eV inside the valence band).", "Counting from the valence-band top, the study from r²SCAN+rVV10's energies, in the same gap, has (0/−1) shallow, about 0.021 eV from the valence-band top by a hydrogen-like model.", "At a charge of −1, it has 3 P at 2.64 to 2.83 Å and 2 In at 3.17 Å, where Sr had 6 P at 3.03 to 3.69 Å and 3 In at 3.69 Å (of which 1 In is now 4.31 Å away and 3 P are now 3.61 to 4.20 Å away), and lies 0.7 Å off the site.", "In HSE06 some of the charge is in a band at a charge of 0, so that state is left out.", "These further numbers aren't settled. A state at a charge of 0 isn't counted, since some of the charge is in a band. If it is counted, then by HSE06's own states, at +1, 0 and −1, (0/−1) lies 0.08 eV inside the valence band. The energy of so spread a hole depends on the cell. At its one k-point, the perfect crystal's highest filled level lies 0.27 eV below the valence-band top, and the hole gains up to 0.07 eV by exchange with itself.", "The remaining notes are on the crystal's structure and ground state.", "Learned potentials relaxed some other structures of this formula and put them higher, and DFT didn't calculate them, so one may still be lower.", "At its size, the gap in r²SCAN+rVV10 is typically 20 to 40% too narrow, by our tests, and can be under half the real one."], "on_the_method": {"known_error": "Only two deep acceptors' levels were checked, which were 0.06 and 0.13 eV deeper than measured."}}, "run_times": {"this_property": ["Our DFT code, r²SCAN single point, 2 runs (18 atoms): 14 s (24 k-points) and 25 s (84 k-points) on 4 vCPUs (AMD EPYC).", "Our DFT code, r²SCAN single point with band energies (18 atoms, 24 k-points, bands at 44 k-points): 10 s on 16 vCPUs (AMD EPYC).", "Our DFT code, r²SCAN single point with band energies (18 atoms, 24 k-points, bands at 4 k-points): 10 s on 4 vCPUs (AMD EPYC).", "Our DFT code, HSE06 single point (18 atoms, 30 k-points): 86 s on 32 vCPUs (AMD EPYC).", "Our DFT code, r²SCAN single point with band energies (18 atoms, 64 k-points, bands at 4 k-points): 21 s on 4 vCPUs (AMD EPYC).", "Our DFT code, r²SCAN DFPT Γ-point phonons, permittivity and Born charges with their ground state (18 atoms, 48 k-points, 234-point k-mesh for the density and further k-points of its own for the field's response): 3.0 min on 16 vCPUs (AMD EPYC).", "pydefect, finite-size charge corrections, 12 runs: 2 to 3 s each on 4 vCPUs (AMD EPYC), summing to 28 s.", "Its runs, timed or not, include those on the perfect crystal, and the semilocal search for the defect's structures."]}}